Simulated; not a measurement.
{"formula": "BaNdReN4", "space_group": "P2_1/m", "property": "effective masses", "method": {"name": "r²SCAN without spin–orbit coupling or phonons, as the bare bands' conductivity masses, averaged over each edge's carriers at 300 K", "program": "Our DFT code and BoltzTraP2 26.3.1"}, "notes": ["A carrier's mass is the harmonic mean over directions.", "The distance to the next band is the least at one k-point, among the states within 0.1 eV of the edge.", "Spin–orbit coupling on its heavy atoms can change the masses markedly.", "Real 4f levels, which are left out, can lie within the gap, and then take the place of a band edge.", "Coordinates of k are in the reciprocal axes of the conventional cell.", "The remaining notes are on the crystal's structure and ground state.", "Nd is calculated as trivalent, with its 4f electrons held in the core, so their moment and levels are left out. Its PAW file is pslibrary's, regenerated with an added f projector that was set by agreement with VASP.", "The gap in r²SCAN is usually too narrow, but the 4f levels that are left out, above all Pr's and Tb's, can really lie inside a wide gap, and make the real one narrower still.", "The ground state's values with spin–orbit coupling are our DFT code's without it, plus the changes that VASP finds in r²SCAN, since our DFT code can't add it with our PAW files that hold 4f electrons in the core."], "caution": "Some of these results are doubtful; see the notes after them.", "values": {"electron_mass_mₑ": 1.2, "electron_masses_by_direction_mₑ": {"along b": 0.83, "at 3° from c": 0.93, "at 3° from the normal to the bc plane": 7.5}, "electron_density_of_states_mass_mₑ": 2.4, "effective_density_of_conduction_states_at_300_K_per_cm3": 9.3e+19, "conduction_bottom_at": "near k = (0.19, 0, −0.01)", "distance_to_the_next_conduction_band_eV": 0.23, "hole_mass_mₑ": 3.3, "hole_masses_by_direction_mₑ": {"along b": 1.4, "at 7° from the normal to the ab plane": 9.2, "at 7° from a": 14}, "hole_density_of_states_mass_mₑ": 5.0, "effective_density_of_valence_states_at_300_K_per_cm3": 2.8e+20, "valence_top_at": "zone-boundary point k = (0.5, 0, 0)", "distance_to_the_next_valence_band_eV": 0.19}, "structure": {"cell": {"a": 6.085, "b": 5.942, "c": 7.449, "beta": 106.9}, "sites": [["Ba", "2e", 0.2138, 0.25, 0.4275], ["Nd", "2e", 0.2887, 0.25, 0.9517], ["Re", "2e", 0.7466, 0.25, 0.8258], ["N", "2e", 0.9305, 0.25, 0.0615], ["N", "2e", 0.9318, 0.25, 0.6735], ["N", "4f", 0.4472, 0.5095, 0.2103]], "relaxed_in": "r²SCAN", "starting_structure": "a calculated one from the Alexandria database"}, "ground_state": {"method": "r²SCAN", "program": "our DFT code", "energy_above_hull_meV_per_atom": 0, "magnetic_order_without_4f_moments": "none"}, "notes_on_the_results": {"on_the_method": {"known_error": "We have no test on bands as narrow as its holes', whose masses depend strongly on the functional, and whose real carriers often hop as small polarons."}}, "run_times": {"this_property": ["Our DFT code, r²SCAN single point with band energies, 5 runs (14 atoms, 36 k-points): from 6 s (bands at 63 k-points) to 24 s (bands at 320 k-points) on 16 vCPUs (Intel Xeon), summing to 76 s.", "Our DFT code, r²SCAN single point with band energies (14 atoms, 36 k-points, bands at 1 k-point): 9 s on 4 vCPUs (Intel Xeon).", "BoltzTraP2, band interpolation and Boltzmann transport (14 atoms, 7 bands, 576 irreducible k-points): 8 s on 4 vCPUs (AMD EPYC).", "Together these used 21 vCPU-minutes."]}}